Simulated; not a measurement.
{"formula": "WO2F2", "space_group": "Cmcm", "property": "band gap under pressure", "method": {"name": "r²SCAN+rVV10, from cells of slightly less and more volume with the shape and atoms relaxed, at 0 K", "program": "dft", "known_error": "In our tests of r²SCAN on nine mostly stiff crystals without moments, the gap's dE/d ln V was on average 1.0 eV from the measured one and its dE/dP 7 meV per GPa, though a soft crystal's error per GPa can be many times that."}, "notes": ["Its molecules, chains or layers are only weakly bound to one another, so the modulus, and any slope per GPa, is rough.", "The slopes leave out spin–orbit coupling, which can change them.", "The remaining notes are on the crystal's structure and ground state.", "In a wide-gap oxide of Ti, V, Nb, Ta, Mo or W, the gap in r²SCAN+rVV10 is typically 0 to 15% below the measured edge of absorption, by our tests.", "With spin–orbit coupling a gap in r²SCAN+rVV10 is usually too narrow, so it needn't be nearer the real one than the gap without."], "caution": "Some of these results are doubtful; see the notes after them.", "values": {"gap_slope_with_pressure_meV_per_GPa": -26.1, "gap_slope_with_log_volume_eV": 0.95, "least_direct_gap_slope_with_log_volume_eV": 0.91, "hydrostatic_bulk_modulus_GPa": 36.2}, "structure": {"cell": {"a": 5.44, "b": 5.481, "c": 8.343}, "sites": [["W", "4c", 0, 0.1834, 0.25], ["O", "8g", 0.2485, 0.9797, 0.25], ["F", "8f", 0, 0.2532, 0.0323]], "relaxed_in": "r²SCAN+rVV10", "starting_structure": "a calculated one from the Materials Project"}, "ground_state": {"method": "r²SCAN+rVV10", "program": "dft", "energy_above_hull_meV_per_atom": 0, "band_gap_eV": 3.24, "band_gap_with_spin_orbit_eV": 3.03, "magnetic_order": "none"}, "notes_on_the_results": {"notes": ["With 2% less and more volume (steps of 0.02 in ln V), and the shape and atoms relaxed, the pressure changes by +0.80 and −0.65 GPa, which is a bulk modulus of 36.2 GPa. Each 1% of volume changes a by 0.11%, b by 0.09% and c by 0.80%.", "The r²SCAN+rVV10 gap changes by −20 meV when squeezed and by +18 meV when stretched, so dE/d ln V is 0.95 eV and dE/dP is −26.1 meV per GPa.", "The least direct gap changes by −20 meV when squeezed and by +17 meV when stretched, so its dE/d ln V is 0.91 eV and its dE/dP is −25.2 meV per GPa.", "A slope of under 1 eV in the volume is within the method's error, so even its sign is unsure."]}, "run_times": {"this_property": ["r²SCAN+rVV10 relaxation in a fixed cell, 6 runs (10 atoms, 300 k-points): from 7 s (1 step) to 14 s (5 steps) on 16 vCPUs (AMD EPYC), summing to 59 s.", "r²SCAN+rVV10 single point with band energies, 3 runs (10 atoms, 72 k-points, bands at 40 k-points): 12 to 14 s each on 4 vCPUs (AMD EPYC), summing to 39 s.", "Together these used 18 vCPU-minutes."]}}